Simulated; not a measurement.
{"formula": "Zn2SnO4", "space_group": "P4_122", "property": "spin–orbit splittings at the band edges", "method": {"name": "r²SCAN with spin–orbit coupling", "program": "dft", "known_error": "In our tests on 11 semiconductors with no atom heavier than tellurium, r²SCAN's split-off energies were typically 5% under the measured ones (in Carrier and Wei, arXiv:cond-mat/0403409), while its gaps are usually too narrow, and its spin splittings have had only one test against measurement (Sakano et al., arXiv:1205.3005)."}, "notes": ["The bands, and so the gap, were made self-consistent with spin–orbit coupling, with no atom moved.", "Coordinates of k are in the reciprocal axes of the conventional cell.", "The remaining notes are on the crystal's structure and ground state.", "The gap of an oxide of Zn, Cd, In or tetravalent Sn in r²SCAN is often half the real one."], "values": {"r²SCAN_gap_without_the_coupling_eV": 2.01, "r²SCAN_gap_with_the_coupling_eV": 2.01, "valence_top_at": "near k = (0, 0, 0.39)", "conduction_bottom_at": "Γ", "valence_spin_splitting_meV": 3, "valence_spin_splitting_coefficient_α_eV_Å": "under 0.05", "conduction_spin_splitting_meV": 0, "conduction_spin_splitting_coefficient_α_eV_Å": "under 0.05"}, "structure": {"cell": {"a": 6.133, "c": 8.616}, "sites": [["Zn", "4a", 0, 0.2248, 0], ["Zn", "4c", 0.2539, 0.2539, 0.375], ["Sn", "4b", 0.5, 0.2339, 0], ["O", "8d", 0.0103, 0.2553, 0.756], ["O", "8d", 0.2574, 0.4775, 0.9901]], "relaxed_in": "r²SCAN", "starting_structure": "a calculated one from the Alexandria database"}, "ground_state": {"method": "r²SCAN", "program": "dft", "energy_above_hull_meV_per_atom": 8, "magnetic_order": "none"}, "notes_on_the_results": {"notes": ["Without the coupling, neither edge is a threefold level that lies clear of the other bands, so no split-off energy is given.", "Spins at the valence edge: the band's two branches lie 2.9 meV apart. The edge lies 0.084 Å⁻¹ from Z, where time reversal makes them meet, and under 1 meV higher than the band there. Near Z they have no splitting that is linear in k, or one with a coefficient under 0.05 eV Å.", "Spins at the conduction edge: the band's two branches lie within 1 meV of each other. Near Γ they have no splitting that is linear in k, or one with a coefficient under 0.05 eV Å."]}, "run_times": {"this_property": ["r²SCAN+SOC single point with band energies (28 atoms, 36 k-points, with a search for the band edges): 11 min on 16 vCPUs (Intel Xeon)."]}}